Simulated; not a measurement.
{"formula": "BiNbO4", "space_group": "P-1", "property": "lattice thermal conductivity", "of": {"temperature_K": 300}, "method": {"name": "the phonons' Boltzmann equation with three-phonon, four-phonon and isotope scattering, and wave-like tunnelling between branches, on forces from r²SCAN", "program": "The DFT code, phono3py 4.13 and FourPhonon 1.3, with our own scripts for the force constants", "known_error": "In our test of r²SCAN near 300 K on 7 crystals with such strongly damped phonons, it was typically a factor of 1.4 from the measured value, and mostly too low."}, "notes": ["The conductivity is a mean over directions, for the perfect lattice as it is at 0 K, whether or not that survives to this temperature.", "The force constants were fitted to the forces in 142 randomly displaced supercells, with Born charges found by perturbation theory with r²SCAN.", "The strongest bonds set the cubic forces' share, which says little of a loosely held atom.", "The carriers' medians are weighted by the heat that each mode carries, and that of the free path needn't be the product of the other two. These medians follow whichever modes still carry the heat, so more scattering can raise them.", "Branches are counted from the lowest at each wavevector.", "The phonons' mesh has 225 wavevectors, and a listed mode's share of the heat is that of all its equivalent wavevectors together. The modes nearest Γ also stand for the longer waves that the mesh misses, so their shares, and those of the lowest frequencies, depend on the mesh.", "Tunnelling between branches is in the conductivity, and is left out of the shares of the heat and of the medians.", "The grains' walls are taken to scatter every phonon. The values by axis within one grain have the bulk crystal's tunnelling.", "An element's sites are numbered in the order in which the structure lists them.", "Wavevectors q are in the reciprocal axes of the conventional cell.", "The vibrations are calculated without spin–orbit coupling, which can shift them with such heavy atoms.", "The remaining notes are on the crystal's structure and ground state.", "A real form can lie above another if it is made at high pressure or temperature. DFT can also misrank two forms, as r²SCAN puts rutile above anatase, and hcp Co above bcc.", "With spin–orbit coupling a gap in r²SCAN is usually too narrow, so it needn't be nearer the real one than the gap without."], "caution": "Some of these results are doubtful; see the notes after them.", "values": {"conductivity_W_per_m_K": 1.9, "conductivity_by_axis_W_per_m_K": {"a": 2.0, "b": 1.9, "c": 1.7}, "principal_conductivities_W_per_m_K": [1.7, 1.9, 2.1], "isotopically_pure_conductivity_W_per_m_K": 1.9, "conductivity_in_100_nm_grains_W_per_m_K": 1.6, "conductivity_by_axis_within_one_100_nm_grain_W_per_m_K": {"a": 1.7, "b": 1.7, "c": 1.5}, "frequency_below_which_heat_is_carried_in_100_nm_grains_cm-1": {"50%": 53, "90%": 387}, "percent_of_heat_by_the_lowest_three_branches_in_100_nm_grains": 51, "lattice_thermal_diffusivity_mm2_per_s": 0.79, "isochoric_heat_capacity_MJ_per_m3_K": 2.39, "heat_carriers": {"median_free_path_nm": 14, "median_speed_km_per_s": 2.1, "median_lifetime_ps": 6.7, "percent_of_heat_capacity_that_carries_half_the_heat": 0.67}, "frequency_below_which_heat_is_carried_cm-1": {"50%": 43, "90%": 322}, "percent_of_heat_by_frequency_cm-1": {"0 to 100": 72, "100 to 200": 12, "200 to 300": 6, "300 to 400": 3, "400 to 500": 2, "500 to 600": 2, "over 600": 4}, "percent_of_heat_by_branch": {"1": 23, "2": 24, "3": 13, "4": 3, "5": 2, "6": 1, "7 to 72": 34}, "modes_that_carry_the_most_heat": [{"branch": 3, "at": "q = (1/9, 0, 0)", "equivalent_wavevectors": 2, "frequency_cm-1": 33, "speed_km_per_s": 4.7, "lifetime_ps": 17, "percent_of_heat": 4.4}, {"branch": 2, "at": "q = (1/9, 0, 0)", "equivalent_wavevectors": 2, "frequency_cm-1": 20, "speed_km_per_s": 2.9, "lifetime_ps": 32, "percent_of_heat": 3.3}, {"branch": 1, "at": "q = (0, 1/5, 0)", "equivalent_wavevectors": 2, "frequency_cm-1": 19, "speed_km_per_s": 2.3, "lifetime_ps": 32, "percent_of_heat": 3.1}, {"branch": 3, "at": "q = (0, 1/5, 0)", "equivalent_wavevectors": 2, "frequency_cm-1": 40, "speed_km_per_s": 3.7, "lifetime_ps": 12, "percent_of_heat": 3.1}, {"branch": 1, "at": "q = (0, 0, 1/5)", "equivalent_wavevectors": 2, "frequency_cm-1": 19, "speed_km_per_s": 2.0, "lifetime_ps": 40, "percent_of_heat": 2.9}, {"branch": 2, "at": "q = (0, 0, 1/5)", "equivalent_wavevectors": 2, "frequency_cm-1": 25, "speed_km_per_s": 2.6, "lifetime_ps": 22, "percent_of_heat": 2.5}, {"branch": 1, "at": "q = (1/9, 0, 0)", "equivalent_wavevectors": 2, "frequency_cm-1": 17, "speed_km_per_s": 2.8, "lifetime_ps": 21, "percent_of_heat": 2.0}, {"branch": 1, "at": "q = (1/9, 1/5, 0)", "equivalent_wavevectors": 2, "frequency_cm-1": 27, "speed_km_per_s": 2.5, "lifetime_ps": 24, "percent_of_heat": 2.0}], "heat_capacity_weighted_anharmonic_linewidth_percent_of_frequency": 4.2, "cubic_forces_at_classical_thermal_displacements_percent_of_harmonic": 14, "four_phonon_percent_of_heat_carrying_phonons_scattering": 11, "tunnelling_percent_of_conductivity": 32}, "structure": {"cell": {"a": 5.543, "b": 7.651, "c": 7.973, "alpha": 77.79, "beta": 89.74, "gamma": 92.86}, "sites": [["Bi", "2i", 0.2169, 0.1667, 0.1264], ["Bi", "2i", 0.2651, 0.1219, 0.6282], ["Nb", "2i", 0.255, 0.6747, 0.1779], ["Nb", "2i", 0.2768, 0.6554, 0.6783], ["O", "2i", 0.0386, 0.8442, 0.6472], ["O", "2i", 0.0626, 0.4534, 0.7177], ["O", "2i", 0.0586, 0.894, 0.1765], ["O", "2i", 0.2011, 0.6704, 0.9515], ["O", "2i", 0.3434, 0.6808, 0.4472], ["O", "2i", 0.4209, 0.448, 0.2286], ["O", "2i", 0.4599, 0.1701, 0.8612], ["O", "2i", 0.4943, 0.104, 0.3219]], "relaxed_in": "r²SCAN", "starting_structure": "a measured one from the Crystallography Open Database"}, "ground_state": {"method": "r²SCAN", "program": "dft", "energy_above_hull_meV_per_atom": 8, "magnetic_order": "none"}, "notes_on_the_results": {"notes": ["The direction of the lowest principal value lies 10° from the normal to a and b.", "The conductivity would be 9% higher without four-phonon scattering, and unchanged in the relaxation-time approximation.", "Our own correction for the longest sound waves, which phono3py's mesh samples poorly, gives 11% of the conductivity.", "Tunnelling isn't calculated again for the mean values without four-phonon scattering, with one isotope of each element and in grains, but is held at 0.61 W/(m K).", "By the fitted force constants, the lowest optical mode at Γ is 49 cm⁻¹, with 88% of its kinetic energy on Bi (55% on Bi1 and 33% on Bi2); and the lowest mode of the waves that double the cell, at q = (0, 0, 1/2), is 37 cm⁻¹, with 70% of its kinetic energy on Bi (46% on Bi2 and 24% on Bi1), 19% on Nb (11% on Nb1) and 10% on O. Under 40 cm⁻¹ the fit can be off by tens of cm⁻¹, and can hide a weak instability.", "At 300 K its phonons are strongly damped. Heat then also shifts their frequencies, which is left out, and can change the value by a third or more.", "A separate calculation of its harmonic spectrum, by frozen waves, found no imaginary mode at its own wavevectors.", "The remaining notes are on the crystal's structure and ground state.", "The crystal lies 8 meV per atom above another structure of this formula, a measured one (COD 1532718) in space group Pnna.", "Without spin–orbit coupling, a wide gap in r²SCAN of an oxide of Bi is typically within about 10% of the measured edge of absorption."]}, "run_times": {"this_property": ["Drawing of randomly displaced supercells: 6 s on 4 vCPUs (Intel Xeon).", "r²SCAN single point, 144 runs: from 9 s (72 atoms, 4 k-points) to 49 s (120 atoms, 2×2×2 k-mesh) on 16 vCPUs (AMD EPYC), summing to 47 min.", "r²SCAN single point, 2 runs (72 atoms, 3 k-points): 30 to 32 s each on 4 vCPUs (AMD EPYC).", "r²SCAN DFPT permittivity and Born charges with their ground state (24 atoms, 30 k-points, further k-points of its own for the field's response): 32 s on 16 vCPUs (AMD EPYC).", "phono3py and FourPhonon, phonon Boltzmann transport with three-phonon scattering and randomly sampled four-phonon processes, after a fit of force constants to given forces (24 atoms, 225 three-phonon q-points): 18 min on 16 vCPUs (Intel Xeon).", "Together these used 17 vCPU-hours."]}}